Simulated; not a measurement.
{"formula": "Eu4Ir", "space_group": "I4_1/amd", "property": "orbital make-up of the electronic states", "method": {"name": "r²SCAN, with Löwdin's projections of the states", "program": "our DFT code", "known_error": "In our tests on 61 crystals, our DFT code and VASP agreed within 0.05 eV on a centre and 1 point on a share nine times in ten, but another choice of orbitals often changes a share by 10 to 60% of itself, and typically moves a centre by 0.1 eV, or by 0.3 for an early metal's d and 0.7 for a metal's p."}, "notes": ["Our DFT code projects the states on free atoms' orbitals, made orthogonal by Löwdin's method, and our own script averages over energy, so counts and shares are approximate.", "A shell's centre is the mean energy of the middle 80% of its filled states, over all its element's atoms, and its marks are the means around their 10% and 90% points. Its count includes its share of the bonds, so a formally empty shell has one too.", "Energies are from the Fermi level, and states are counted down to −12 eV, or −17 for Eu 5d. A shell may have gaps between its marks, so its centre is a mean and needn't be a level. Weight in a distant band can pull a mark far out, and the centre too.", "Densities of states are of both spins, and are converged to about 5%, except beside narrow peaks and in dips. Those at the Fermi level are averaged over about 0.1 eV, so beside a steep edge they take in its tail.", "The rest of the states lies in shells that aren't named, such as most elements' outer s, or in no orbital, as between the atoms. Most metals' empty p shells aren't projected on, so their neighbours' counts and shares take in part of that weight.", "The d shell of Eu is wide enough to take in part of the neighbours' states, so its weight in the filled states and at the Fermi level can be too high.", "These states are calculated without spin–orbit coupling, which would split Eu 4f and Ir 5d.", "The remaining notes are on the crystal's structure and ground state.", "r²SCAN puts Eu's filled 4f levels too high, which narrows the gap of a compound of divalent Eu or closes it, and its volume can be 5% too small.", "r²SCAN can choose the wrong magnetic order in a metal."], "caution": "The crystal's structure or ground state is in some doubt; see the notes after the results.", "structure": {"origin_choice": 2, "cell": {"a": 9.083, "c": 8.394}, "sites": [["Eu", "16h", 0, 0.0567, 0.197], ["Ir", "4a", 0, 0.75, 0.125]], "relaxed_in": "r²SCAN", "starting_structure": "a measured one from the Crystallography Open Database"}, "values": {"filled_shells": {"Eu 5d": {"electrons_per_atom": 1.4, "centre_eV": -1.52, "lower_mark_eV": -3.0, "upper_mark_eV": -0.3}, "Eu 4f": {"electrons_per_atom": 6.8, "centre_eV": -0.43, "lower_mark_eV": -0.6, "upper_mark_eV": -0.3}, "Ir 5d": {"electrons_per_atom": 8.1, "centre_eV": -2.37, "lower_mark_eV": -2.6, "upper_mark_eV": -1.8}}, "states_at_the_fermi_level_per_eV_per_atom": 0.9, "mean_states_per_eV_per_atom_in_ranges_from_the_fermi_level": {"−1.5 to 0 eV": 4.26, "−0.3 to 0 eV": 2.99, "0 to 0.3 eV": 0.81, "0 to 1.5 eV": 1.0}, "shares_at_the_fermi_level_percent": {"Eu 5d": 46, "Eu 4f": 36, "Ir 5d": 5, "the rest": 13}, "states_at_the_fermi_level_per_eV_per_atom_of_its_element": {"Eu 5d": 0.52, "Eu 4f": 0.4, "Ir 5d": 0.23}}, "ground_state": {"method": "r²SCAN", "program": "our DFT code", "energy_above_hull_meV_per_atom": 0, "magnetic_order": "ferromagnetic"}, "notes_on_the_results": {"notes": ["Within 1.5 eV of the Fermi level the density of states, per eV and atom and averaged over about 0.1 eV, is highest (16.35) at −0.40 eV. It stays above half of that from −0.58 to −0.28 eV. Within 1.5 eV of the Fermi level it is lowest (0.37) at the lower end of that range.", "The remaining notes are on the crystal's structure and ground state.", "Its volume ends 7% smaller than in the measured structure from which it began, which is beyond the usual error.", "Spin–orbit coupling takes the ground state's density of states at the Fermi level from 0.90 to 1.35 per eV per atom. So large a change may come from a sharp peak, and is then unreliable."]}, "run_times": {"this_property": ["Our DFT code, r²SCAN single point with density of states (10 atoms, 6×6×6 k-mesh, 11×11×11 k-mesh for the density of states, spin-polarised): 86 s on 16 vCPUs (AMD EPYC)."]}}